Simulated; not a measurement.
{"formula": "C4H8N2O2S", "space_group": "P-1", "property": "band gap under pressure", "method": {"name": "r²SCAN+rVV10, from cells of slightly less and more volume with the shape and atoms relaxed, at 0 K", "program": "dft", "known_error": "In our tests of r²SCAN on nine mostly stiff crystals without moments, the gap's dE/d ln V was on average 1.0 eV from the measured one and its dE/dP 7 meV per GPa, though a soft crystal's error per GPa can be many times that."}, "notes": ["Its molecules, chains or layers are only weakly bound to one another, so the modulus, and any slope per GPa, is rough.", "The remaining notes are on the crystal's structure and ground state.", "In a crystal of molecules, the gap in r²SCAN+rVV10 was typically 35 to 45% narrower than by G₀W₀ in our tests."], "caution": "Some of these results are doubtful; see the notes after them.", "values": {"gap_slope_with_pressure_meV_per_GPa": -74.4, "gap_slope_with_log_volume_eV": 1.0, "least_direct_gap_slope_with_log_volume_eV": 0.9, "hydrostatic_bulk_modulus_GPa": 13.5}, "structure": {"cell": {"a": 5.666, "b": 6.828, "c": 8.629, "alpha": 104.63, "beta": 89.87, "gamma": 105.62}, "sites": [["C", "2i", 0.0023, 0.0021, 0.242], ["C", "2i", 0.2615, 0.6082, 0.3803], ["C", "2i", 0.4402, 0.225, 0.9741], ["C", "2i", 0.4812, 0.2535, 0.8201], ["H", "2i", 0.0636, 0.9083, 0.1363], ["H", "2i", 0.0567, 0.8689, 0.783], ["H", "2i", 0.0661, 0.532, 0.3789], ["H", "2i", 0.154, 0.0652, 0.334], ["H", "2i", 0.165, 0.5842, 0.1366], ["H", "2i", 0.2596, 0.1607, 1.0087], ["H", "2i", 0.3116, 0.7554, 0.4755], ["H", "2i", 0.366, 0.5042, 0.4037], ["O", "2i", 0.1572, 0.6438, 0.9314], ["O", "2i", 0.4355, 0.7377, 0.7687], ["N", "2i", 0.3052, 0.6464, 0.2238], ["N", "2i", 0.3798, 0.7164, 0.9049], ["S", "2i", 0.2386, 0.1609, 0.6726]], "relaxed_in": "r²SCAN+rVV10", "starting_structure": "a measured one from the Crystallography Open Database"}, "ground_state": {"method": "r²SCAN+rVV10", "program": "dft", "energy_above_hull_meV_per_atom": 367, "band_gap_eV": 2.69, "magnetic_order": "none"}, "notes_on_the_results": {"notes": ["With 2% less and more volume (steps of 0.02 in ln V), and the shape and atoms relaxed, the pressure changes by +0.29 and −0.25 GPa, which is a bulk modulus of 13.5 GPa. Each 1% of volume changes a by 0.23%, b by 0.59% and c by 0.32%, and the angles too.", "The r²SCAN+rVV10 gap changes by −20 meV when squeezed and by +20 meV when stretched, so dE/d ln V is 1.00 eV and dE/dP is −74.4 meV per GPa.", "The least direct gap changes by −18 meV when squeezed and by +18 meV when stretched, so its dE/d ln V is 0.90 eV and its dE/dP is −66.7 meV per GPa.", "A slope of under 1 eV in the volume is within the method's error, so even its sign is unsure.", "The remaining notes are on the crystal's structure and ground state.", "Its volume ends 5% smaller than in the measured structure from which it began. The calculation leaves out thermal and zero-point expansion."]}, "run_times": {"this_property": ["r²SCAN+rVV10 relaxation in a fixed cell, 11 runs (34 atoms, 140 k-points): from 24 s (1 step) to 75 s (11 steps) on 16 vCPUs (Intel Xeon), summing to 9.0 min.", "r²SCAN+rVV10 single point with band energies, 3 runs (34 atoms, 36 k-points, bands at 80 k-points): 10 to 12 s each on 16 vCPUs (Intel Xeon), summing to 34 s.", "Together these used 2.6 vCPU-hours."]}}